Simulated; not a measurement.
{"formula": "Pt2CuGe", "space_group": "P4/mmm", "property": "relaxed structure and formation energy", "method": {"name": "r²SCAN", "program": "our DFT code", "known_error": "On alloys and other crystals with few anions or none in our tests, it missed measured formation enthalpies by 0.05 eV per atom and volumes by 1.5% on average. Its competing phases and elements may have used any of our builds. Put on one zero, their energies agreed within 0.13 meV per atom in nine of ten, but about one magnetic run in fifty ended in another state."}, "notes": ["A learned potential took the relaxation's first steps, and DFT finished it. No distortion of lower symmetry was looked for, except any that an order of spins or orbitals brings, so the crystal may be unstable against one.", "The values with spin–orbit coupling rest on a further run, with no atom moved. All the others leave it out. In our tests on six compounds, our DFT code and VASP differed by 0.01 eV per atom on average in the coupling's effect on the formation energy.", "The hull is built from a list of measured and predicted phases of these elements, in the same method. Most of those were relaxed by a learned potential and then loosely by DFT, which in a few left the potential's cell as it was.", "In our tests the cohesive energies of 22 transition metals missed by 0.4 eV per atom on average, and a compound carries its elements' errors in proportion.", "The states at the Fermi level are averaged over about 0.1 eV.", "The formation energy is relative to fcc Pt, fcc Cu and diamond Ge."], "structure": {"cell": {"a": 3.938, "c": 3.666}, "sites": [["Pt", "2e", 0, 0.5, 0.5], ["Cu", "1a", 0, 0, 0], ["Ge", "1c", 0.5, 0.5, 0]], "relaxed_in": "r²SCAN", "before_relaxation": {"source": "a calculated one from the Alexandria database", "space_group": "P4/mmm", "cell": {"a": 3.978, "c": 3.708}, "sites": [["Pt", "2e", 0, 0.5, 0.5], ["Cu", "1a", 0, 0, 0], ["Ge", "1c", 0.5, 0.5, 0]]}}, "values": {"formation_energy_eV_per_atom": -0.251, "energy_above_hull_meV_per_atom": 98, "cohesive_energy_eV_per_atom": 5.03, "band_gap_eV": 0.0, "states_at_fermi_level_per_eV_per_atom": 0.32, "unenhanced_sommerfeld_coefficient_mJ_per_K2_per_mol_of_atoms": 0.75, "density_g_per_cm3": 15.37, "volume_Å3_per_atom": 14.21, "magnetic_order": "none", "formation_energy_with_spin_orbit_eV_per_atom": -0.223, "band_gap_with_spin_orbit_eV": 0.0, "states_at_fermi_level_with_spin_orbit_per_eV_per_atom": 0.33, "dimensions_of_bonding": 3, "is_polar": false, "nearest_neighbours_Å": {"Pt–Cu": 2.69, "Pt–Ge": 2.69}, "neighbours": {"Pt": "4 Cu at 2.69 Å, 4 Ge at 2.69 Å and 4 Pt at 2.78 Å [cuboctahedron]", "Cu": "8 Pt at 2.69 Å and 4 Ge at 2.78 Å [cuboctahedron]", "Ge": "8 Pt at 2.69 Å and 4 Cu at 2.78 Å [cuboctahedron]"}, "shortest_distances_of_other_pairs_Å": {"Cu–Cu": 3.67, "Ge–Ge": 3.67}, "lowest_mixture_of_other_formulas": [{"formula": "Pt2Ge", "space_group": "I4/mmm", "share_of_atoms": 0.5, "formation_energy_eV_per_atom": -0.428, "structure_is_by_analogy": true}, {"formula": "PtCu3", "space_group": "Pm-3m", "share_of_atoms": 0.333, "formation_energy_eV_per_atom": -0.158, "structure_is_from": "the Materials Project"}, {"formula": "PtGe", "space_group": "Pnma", "share_of_atoms": 0.167, "formation_energy_eV_per_atom": -0.471, "structure_is_from": "the Materials Project"}], "energy_above_that_mixture_meV_per_atom": 94}, "notes_on_the_results": {"notes": ["The crystal lies 98 meV per atom above another structure of this formula, one built by analogy with a form of Pt₂CuB, in space group Cmcm. That structure has a formation energy of −0.348 eV per atom and 15.1 Å³ per atom, and is listed with 8 atoms in its primitive cell. On its own mesh of k-points, that structure's gap is zero in r²SCAN.", "No lower state came from starting with parallel spins."]}, "run_times": {"relaxation_and_ground_state": ["The learned potential PET-MAD, first guess at the structure, which DFT may not use (4 atoms): 19 s on 4 vCPUs (Intel Xeon).", "Our DFT code, r²SCAN single point, 4 runs (4 atoms): from 6 s (588 k-points, light settings) to 10 s (588 k-points, spin-polarised, light settings) on 4 vCPUs (Intel Xeon), summing to 32 s.", "Our DFT code, r²SCAN relaxation (4 atoms, 640 k-points, 5 steps): 10 s on 4 vCPUs (Intel Xeon).", "Our DFT code, r²SCAN relaxation (4 atoms, 3,718 k-points, 5 steps): 10 s on 16 vCPUs (Intel Xeon).", "Our DFT code, r²SCAN single point with band energies (4 atoms, 768 k-points, bands at 333 k-points): 12 s on 4 vCPUs (Intel Xeon).", "Our DFT code, r²SCAN single point with density of states (4 atoms, 2,662 k-points): 17 s on 4 vCPUs (Intel Xeon).", "Our DFT code, r²SCAN+SOC single point with density of states (4 atoms, 2,662 k-points): 26 s on 16 vCPUs (Intel Xeon).", "Together these used 16 vCPU-minutes."]}}